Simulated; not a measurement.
{"formula": "CePd2P2", "space_group": "I4/mmm", "property": "orbital make-up of the electronic states", "method": {"name": "r²SCAN, with Löwdin's projections of the states", "program": "our DFT code", "known_error": "In our tests on 61 crystals, our DFT code and VASP agreed within 0.05 eV on a centre and 1 point on a share nine times in ten, but another choice of orbitals often changes a share by 10 to 60% of itself, and typically moves a centre by 0.1 eV, or by 0.3 for an early metal's d and 0.7 for a metal's p."}, "notes": ["Our DFT code projects the states on free atoms' orbitals, made orthogonal by Löwdin's method, and our own script averages over energy, so counts and shares are approximate.", "A shell's centre is the mean energy of the middle 80% of its filled states, over all its element's atoms, and its marks are the means around their 10% and 90% points. Its count includes its share of the bonds, so a formally empty shell has one too.", "Energies are from the Fermi level, and states are counted down to −12 eV, or −17 for Ce 5d and P 3p. A shell may have gaps between its marks, so its centre is a mean and needn't be a level. Weight in a distant band can pull a mark far out, and the centre too.", "Densities of states are of both spins, and are converged to about 5%, except beside narrow peaks and in dips. Those at the Fermi level are averaged over about 0.1 eV, so beside a steep edge they take in its tail.", "The rest of the states lies in shells that aren't named, such as most elements' outer s, or in no orbital, as between the atoms. Most metals' empty p shells aren't projected on, so their neighbours' counts and shares take in part of that weight.", "The d shell of Ce is wide enough to take in part of the neighbours' states, so its weight in the filled states and at the Fermi level can be too high.", "These states are calculated without spin–orbit coupling, which would split Ce 4f.", "The remaining notes are on the crystal's structure and ground state.", "r²SCAN leaves the 4f electron of trivalent Ce at the Fermi level, which can make an insulator a metal. A partly filled 4f shell has several states in r²SCAN, and a calculation can end in one that is up to 0.1 eV per atom above the lowest.", "r²SCAN can give a metal moments that are too large, or that the real one lacks, and can choose the wrong order."], "caution": "The crystal's structure or ground state is in some doubt; see the notes after the results.", "structure": {"cell": {"a": 4.13, "c": 10.057}, "sites": [["Ce", "2a", 0, 0, 0], ["Pd", "4d", 0, 0.5, 0.25], ["P", "4e", 0, 0, 0.3884]], "relaxed_in": "r²SCAN", "starting_structure": "a calculated one from the Materials Project"}, "values": {"filled_shells": {"Ce 5d": {"electrons_per_atom": 2.2, "centre_eV": -3.44, "lower_mark_eV": null, "upper_mark_eV": -0.7}, "Ce 4f": {"electrons_per_atom": 1.2, "centre_eV": -0.55, "lower_mark_eV": -2.5, "upper_mark_eV": -0.2}, "Pd 4d": {"electrons_per_atom": 9.2, "centre_eV": -3.71, "lower_mark_eV": -5.8, "upper_mark_eV": -1.5}, "P 3p": {"electrons_per_atom": 3.5, "centre_eV": -4.72, "lower_mark_eV": -7.4, "upper_mark_eV": -1.2}}, "states_at_the_fermi_level_per_eV_per_atom": 0.33, "mean_states_per_eV_per_atom_in_ranges_from_the_fermi_level": {"−1.5 to 0 eV": 0.63, "−0.3 to 0 eV": 0.41, "0 to 0.3 eV": 0.34, "0 to 1.5 eV": 1.74}, "shares_at_the_fermi_level_percent": {"Ce 4f": 34, "P 3p": 22, "Pd 4d": 19, "Ce 5d": 18, "the rest": 7}, "states_at_the_fermi_level_per_eV_per_atom_of_its_element": {"Ce 5d": 0.3, "Ce 4f": 0.57, "Pd 4d": 0.16, "P 3p": 0.18}}, "ground_state": {"method": "r²SCAN", "program": "our DFT code", "energy_above_hull_meV_per_atom": 9, "magnetic_order": "ferromagnetic", "kind_of_order_is_decided_in_this_method": false}, "notes_on_the_results": {"notes": ["Part of Ce 5d lies far down, among the s bands, which pull its lower mark down to −9.6 eV, so that isn't given as a value.", "Within 1.5 eV of the Fermi level the density of states, per eV and atom and averaged over about 0.1 eV, is highest (4.42) at +1.35 eV. Within 1.5 eV of the Fermi level it is lowest (0.33) at +0.10 eV.", "The remaining notes are on the crystal's structure and ground state.", "The magnetic order is undecided, since the lowest states are too close to rank with confidence."]}, "run_times": {"this_property": ["Our DFT code, r²SCAN single point with density of states (5 atoms, 9×9×9 k-mesh, 17×17×17 k-mesh for the density of states, spin-polarised): 32 s on 16 vCPUs (Intel Xeon)."]}}